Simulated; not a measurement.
{"formula": "Y6NiBr10", "space_group": "P-1", "property": "Seebeck coefficient against doping and temperature", "of": {"carriers": "holes"}, "method": {"name": "Boltzmann equation at a constant relaxation time, on HSE06's bands with spin–orbit coupling, as our own script fitted them to its levels and r²SCAN's", "program": "The DFT code and BoltzTraP2 26.3.1", "known_error": "In our tests on 16 doped crystals with gaps under 1 eV in r²SCAN, it missed 66 measured coefficients by 20 μV/K in the median, and nine in ten by under 70. Our checks add no k-points between the lines that a note describes, so a value can occasionally be off by several times what they show, above all where many bands cross near an edge, as in a supercell."}, "notes": ["Each mass is that of one parabolic band with as many holes and the same conductivity or Seebeck coefficient. Those are of the holes alone, and count the undoped crystal's own among them.", "The values without an axis are for grains of all orientations side by side. In so low a symmetry the axes are the conductivity's principal ones, which are found anew at each doping and temperature.", "While one sign of carrier conducts, the coefficient depends on how the relaxation time changes with energy, and not on its length. The second set of values has scattering in proportion to the density of states, which in doped crystals missed measurements by more, nearly always falling short, and sometimes had the wrong sign.", "The highest power factor is sought among the dopings of 10¹⁷ to 10²¹ per cm³ that give the coefficient the carriers' own sign, and leave the Fermi level within 0.5 eV of the gap.", "Doping only moves the Fermi level in the static crystal's bands, which is crude at 10²¹ per cm³. Phonon drag and polarons are left out, and whether the crystal can be so doped or so heated isn't calculated."], "caution": "Some of these results are doubtful; see the notes after them.", "structure": {"cell": {"a": 7.186, "b": 8.978, "c": 8.983, "alpha": 108.51, "beta": 97.21, "gamma": 105.97}, "sites": [["Y", "2i", 0.0253, 0.6999, 0.9053], ["Y", "2i", 0.1215, 0.0418, 0.7513], ["Y", "2i", 0.3638, 0.1378, 0.1791], ["Ni", "1a", 0, 0, 0], ["Br", "2i", 0.0887, 0.3715, 0.8194], ["Br", "2i", 0.2064, 0.7315, 0.6402], ["Br", "2i", 0.2662, 0.0862, 0.4654], ["Br", "2i", 0.3684, 0.4676, 0.2777], ["Br", "2i", 0.4493, 0.8165, 0.0892]], "relaxed_in": "r²SCAN+rVV10", "starting_structure": "a calculated one from the Materials Project"}, "values": {"net_doping_per_cm3": [1e+18, 1e+19, 1e+20, 1e+21], "seebeck_coefficient_microvolt_per_K": {"300 K": [583, 386, 197, 51], "600 K": [660, 470, 275, 94], "900 K": [-174, 425, 319, 129]}, "seebeck_coefficient_with_scattering_by_density_of_states_microvolt_per_K": {"300 K": [516, 321, 144, -5], "600 K": [596, 412, 217, 34], "900 K": [-268, 339, 266, 77]}, "seebeck_coefficient_by_axis_microvolt_per_K": {"best conducting": {"300 K": [581, 383, 191, 41], "600 K": [652, 458, 262, 82], "900 K": [-27, 451, 307, 120]}, "second": {"300 K": [578, 380, 190, 72], "600 K": [653, 468, 275, 119], "900 K": [-315, 386, 336, 152]}, "third": {"300 K": [627, 434, 277, 50], "600 K": [712, 534, 333, 92], "900 K": [-225, 399, 334, 122]}}, "conductivity_over_relaxation_time_1e18_per_ohm_m_s": {"300 K": [0.02, 0.2, 1.9, 13], "600 K": [0.014, 0.14, 1.3, 9.2], "900 K": [0.052, 0.1, 0.89, 6.7]}, "conductivity_over_relaxation_time_by_axis_1e18_per_ohm_m_s": {"best conducting": {"300 K": [0.039, 0.39, 3.7, 22], "600 K": [0.026, 0.25, 2.4, 15], "900 K": [0.067, 0.17, 1.5, 11]}, "second": {"300 K": [0.016, 0.16, 1.5, 11], "600 K": [0.011, 0.11, 1.0, 7.8], "900 K": [0.058, 0.084, 0.71, 5.9]}, "third": {"300 K": [0.0043, 0.042, 0.41, 5.9], "600 K": [0.0054, 0.053, 0.53, 4.3], "900 K": [0.031, 0.049, 0.42, 3.2]}}, "undoped_seebeck_coefficient_microvolt_per_K": {"600 K": -361, "900 K": -322}, "undoped_seebeck_coefficient_with_scattering_by_density_of_states_microvolt_per_K": {"600 K": -488, "900 K": -372}, "undoped_seebeck_coefficient_by_axis_microvolt_per_K": {"best conducting": {"600 K": -256, "900 K": -257}, "second": {"600 K": -449, "900 K": -387}, "third": {"600 K": -404, "900 K": -326}}, "undoped_conductivity_over_relaxation_time_1e18_per_ohm_m_s": {"600 K": 0.002, "900 K": 0.059}, "undoped_conductivity_over_relaxation_time_by_axis_1e18_per_ohm_m_s": {"best conducting": {"600 K": 0.0025, "900 K": 0.071}, "second": {"600 K": 0.0023, "900 K": 0.069}, "third": {"600 K": 0.0013, "900 K": 0.036}}, "undoped_carriers_of_each_sign_per_cm3": {"600 K": 4.4e+16, "900 K": 1.6e+18}, "fermi_level_below_the_valence_band_top_eV": {"300 K": [-0.11, -0.05, 0.02, 0.14], "600 K": [-0.29, -0.17, -0.04, 0.11], "900 K": [-0.43, -0.31, -0.13, 0.07]}, "conductivity_mass_in_electron_masses": {"300 K": [1.4, 1.4, 1.5, 2.2], "600 K": [2.0, 2.0, 2.1, 3.1], "900 K": [3.1, 3.1, 3.2, 4.2]}, "seebeck_mass_in_electron_masses": {"300 K": [2.0, 2.0, 2.0, 1.7], "600 K": [1.9, 1.9, 1.9, 1.7], "900 K": [1.9, 1.9, 1.8, 1.7]}, "highest_power_factor_over_relaxation_time_1e10_W_per_m_K2_s": {"300 K": 7.7, "600 K": 12, "900 K": 13}, "doping_at_that_power_factor_per_cm3": {"300 K": 2e+20, "600 K": 3e+20, "900 K": 5e+20}, "seebeck_coefficient_at_that_power_factor_microvolt_per_K": {"300 K": 154, "600 K": 181, "900 K": 191}, "gap_of_these_bands_eV": 0.86}, "ground_state": {"method": "r²SCAN+rVV10", "program": "dft", "energy_above_hull_meV_per_atom": 0, "magnetic_order": "none"}, "notes_on_the_results": {"notes": ["The bands are r²SCAN's, corrected by a fit to HSE06's own levels at 37 k-points. Near the edges the fit misses a point that is left out of it by about 2 meV, on average.", "The bands have a gap of 0.86 eV, against a gap of 0.58 eV in r²SCAN with spin–orbit coupling. HSE06 was made self-consistent on a thin k-mesh, which can widen a narrow gap by about 0.05 eV.", "Within 0.3 eV of their top, the valence bands have maxima at the zone-boundary point k = (0.5, 0, 0) (one valley), at the zone-boundary point k = (0.5, 0, 0) (one valley, 0.22 eV lower) and at the zone-boundary point k = (0, 0, 0.5) (one valley, 0.23 eV lower). Here k is in the reciprocal axes of the conventional cell. Valleys with a barrier of under 15 meV between them count as one. Where two bands cross, the interpolation can make the crossing look like a valley.", "The sums count the calculated bands' states within 1.2 eV of the band edges, with BoltzTraP2's limit on the Fermi function's argument (fd._FD_XMAX) set to 60. For the second set, our script finds the mean squared velocity at each energy in bins of 0.005 meV, on up to eight randomly shifted k-meshes.", "BoltzTraP2 interpolated the bands from 916 k-points that symmetry leaves distinct, and misses further points near the edges by about 1 meV. The crystal's lattice planes lie up to 8.3 Å apart, so each k-point near a band edge was put on a line of 16 across the zone, at right angles to those planes. As a check, the sums were repeated with lines of half as many, and with a Fourier series that is smoother from one line to the next, each time with other random shifts. That changes the given tables of Seebeck coefficients and conductivities by 2% or less, with a coefficient's size taken as at least 86 μV/K and at most 500.", "The undoped crystal's own electrons and holes change the coefficient by 10 μV/K or more up to 10¹⁹ per cm³ at 900 K, and the second set's often at heavier doping and lower temperature too. Those values, of which some even have their sign reversed, hang on the gap, and on giving electrons and holes the same relaxation time.", "The undoped values hang on the gap, and the coefficient above all on the assumption that electrons and holes have the same relaxation time. At 600 K they hold only for a perfect crystal, since a real one's defects can outnumber so few carriers. At 300 K so few carriers cross the gap that they aren't given.", "The remaining notes are on the crystal's structure and ground state.", "At its size, the gap in r²SCAN+rVV10 is typically 20 to 40% too narrow, by our tests, and can be under half the real one."]}, "run_times": {"this_property": ["r²SCAN single point, 2 runs (17 atoms): 11 s (36 k-points) and 15 s (96 k-points) on 16 vCPUs (AMD EPYC).", "r²SCAN single point with band energies, 3 runs (17 atoms, 48 k-points): from 11 s (bands at 15 k-points) to 25 s (bands at 155 k-points) on 16 vCPUs (AMD EPYC), summing to 54 s.", "r²SCAN+SOC single point with band energies, 8 runs (17 atoms, 36 k-points): from 42 s (bands at 7 k-points) to 2.2 min (bands at 75 k-points) on 16 vCPUs (Intel Xeon), summing to 11 min.", "Gaussian-process model of a hybrid's correction to the bands, 3 runs: 2 s each on 4 vCPUs (Intel Xeon), summing to 6 s.", "HSE06+SOC single point with band energies, 3 runs (17 atoms, 12 k-points, light settings): from 93 s to 2.6 min (both of those: bands at 9 k-points) on 32 vCPUs (Intel Xeon), summing to 6.2 min.", "r²SCAN+SOC single point with band energies, 7 runs (17 atoms, 36 k-points, bands at 81 k-points): 64 s to 6.5 min each on 16 vCPUs (Intel Xeon), summing to 17 min.", "BoltzTraP2, band interpolation and Boltzmann transport, 3 runs (17 atoms, 7 bands): from 11 s to 12 s (both of those: 916 irreducible k-points) on 4 vCPUs (AMD EPYC), summing to 34 s.", "BoltzTraP2, band interpolation and search for valleys (17 atoms, 7 bands, 355 irreducible k-points): 4 s on 4 vCPUs (AMD EPYC).", "Together these used 11 vCPU-hours."]}}